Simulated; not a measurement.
{"formula": "K2LiUBr6", "space_group": "Fm-3m", "property": "relaxed structure and formation energy", "method": {"name": "r²SCAN+U (U = 1 eV on uranium)", "program": "dft", "known_error": "On oxides and halides of Ce and uranium in our tests, it missed measured formation enthalpies by 0.04 eV per atom on average."}, "notes": ["A learned potential took the relaxation's first steps, and DFT finished it. No distortion of lower symmetry was looked for, except any that an order of spins or orbitals brings, so the crystal may be unstable against one.", "The values with spin–orbit coupling rest on a further run, with no atom moved and the spins started along c. All the others leave it out.", "The hull is built from a list of measured and predicted phases of these elements, in the same method. Most of those were relaxed by a learned potential and then loosely by DFT, which in a few left the potential's cell as it was.", "The energies of the metals with a U, and of O₂, F₂ and Cl₂, each have a shift that is fitted to measured formation enthalpies.", "The formation energy is relative to bcc K, bcc Li, uranium's fitted energy and solid Br₂.", "Our list of phases has no other structure of this formula, so none was compared.", "The moments on uranium are the spins alone, without the orbital moment, which opposes the spin and is usually as large or larger. The real moments on uranium, and their order, may be quite different, or they may vanish.", "Uranium has no stable isotope, so this crystal is radioactive.", "The formation energy isn't corrected for spin–orbit coupling.", "In our tests on UO₂, CeO₂ and CeF₃, the gap in r²SCAN+U was about 1 to 3 eV too narrow (against the measured gaps in Chen and Kaltsoyannis, J. Phys. Chem. C 126, 11426, 2022; Lukens et al., Chemical Science, 2023; and Itoh et al., Journal of Luminescence, 2009).", "With spin–orbit coupling a gap in r²SCAN+U is usually too narrow, so it needn't be nearer the real one than the gap without.", "r²SCAN+U can choose the wrong magnetic order, or give one to a crystal that really has none."], "caution": "Some of these results are doubtful; see the notes after them.", "structure": {"cell": {"a": 11.146}, "sites": [["K", "8c", 0.25, 0.25, 0.25], ["Li", "4a", 0, 0, 0], ["U", "4b", 0.5, 0.5, 0.5], ["Br", "24e", 0.2414, 0, 0]], "relaxed_in": "r²SCAN+U (U = 1 eV on uranium)", "before_relaxation": {"source": "a calculated one from the Alexandria database", "space_group": "Fm-3m", "cell": {"a": 11.197}, "sites": [["K", "8c", 0.25, 0.25, 0.25], ["Li", "4a", 0, 0, 0], ["U", "4b", 0.5, 0.5, 0.5], ["Br", "24e", 0.2428, 0, 0]]}}, "values": {"formation_energy_eV_per_atom": -1.822, "energy_above_hull_meV_per_atom": 82, "band_gap_eV": 2.21, "gap_is_direct": false, "least_direct_gap_eV": 2.26, "density_g_per_cm3": 3.85, "volume_Å3_per_atom": 34.62, "magnetic_order": "ferromagnetic", "kind_of_order_is_decided_in_this_method": false, "net_moment_μB_per_formula_unit": 3.0, "band_gap_with_spin_orbit_eV": 1.98, "dimensions_of_bonding": 3, "is_polar": false, "nearest_neighbours_Å": {"Li–Br": 2.69, "U–Br": 2.88, "K–Br": 3.94}, "neighbours": {"K": "12 Br at 3.94 Å [KBr₁₂ cuboctahedron]", "Li": "6 Br at 2.69 Å [LiBr₆ octahedron]", "U": "6 Br at 2.88 Å [UBr₆ octahedron]", "Br": "1 Li at 2.69 Å, 1 U at 2.88 Å and 4 K at 3.94 Å"}, "lowest_mixture_of_other_formulas": [{"formula": "K2UBr5", "space_group": "Pnma", "share_of_atoms": 0.8, "formation_energy_eV_per_atom": -1.945, "structure_is_from": "the Materials Project"}, {"formula": "LiBr", "space_group": "P6_3mc", "share_of_atoms": 0.2, "formation_energy_eV_per_atom": -1.743, "structure_is_from": "the Materials Project"}], "energy_above_that_mixture_meV_per_atom": 82}, "notes_on_the_results": {"notes": ["Through its 6 Br, Li shares corners with 6 U. Through its 6 Br, U shares corners with 6 Li. That count leaves out K.", "The LiBr in the mixture lies 7 meV per atom below its usual form, which is in space group Fm-3m (COD 9008664).", "The magnetic order is undecided, since the lowest states are too close to rank with confidence. The spins lie 7.9 Å or more apart and hardly couple, so they would be paramagnetic at all but the lowest temperatures.", "Occupations of the f shells' natural orbitals, out of 1 for each spin, with U = 1 eV on uranium: U, majority 1.00 × 3, 0.05 × 3, 0.00 and minority 0.04 × 3, 0.01 × 3, 0.00. These 5f orbitals are found without spin–orbit coupling, which would mix them, so the real states are combinations of them.", "The electrons with a U may settle in several states, and this is the lowest that a search found in this cell.", "The band gap is indirect, from L to Γ. Both edges of the gap belong to the majority spin. The least direct gap within one spin lies at Γ."]}, "run_times": {"relaxation_and_ground_state": ["The learned potential PET-OMat, first guess at the structure, which DFT may not use (10 atoms): 12 s on 4 vCPUs (AMD EPYC).", "r²SCAN+U single point, 9 runs: from 7 s (10 atoms, 16 k-points, light settings) to 29 s (20 atoms, 8 k-points, spin-polarised, light settings) on 4 vCPUs (Intel Xeon), summing to 2.2 min.", "r²SCAN+U search for the lowest filling of the orbitals, 2 runs (10 atoms, 2×2×2 k-mesh, spin-polarised, light settings): 10 to 81 s each on 4 vCPUs (Intel Xeon).", "r²SCAN+U relaxation (10 atoms, 3×3×3 k-mesh, spin-polarised, 6 steps): 47 s on 4 vCPUs (Intel Xeon).", "r²SCAN+U relaxation, 3 runs (spin-polarised, 2 steps): from 8 s (10 atoms, 128 k-points) to 18 s (20 atoms, 64 k-points) on 16 vCPUs, summing to 41 s.", "r²SCAN+U single point with band energies, 3 runs (10 atoms, spin-polarised): from 20 s (16 k-points, bands at 11 k-points) to 29 s (128 k-points, bands at 20 k-points) on 4 vCPUs (Intel Xeon), summing to 77 s.", "r²SCAN+U+SOC single point with band energies, 2 runs (10 atoms, 16 k-points): 38 s (bands at 11 k-points) and 1.9 min (with a search for the band edges over many further k-points) on 16 vCPUs (Intel Xeon).", "Together these used 75 vCPU-minutes."]}}